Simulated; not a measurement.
{"material": "amorphous Ta₅₈Y₃₇Hf₅ oxide", "nominal_atomic_percent": {"Hf": 1.61, "O": 67.79, "Ta": 18.68, "Y": 11.92}, "how_its_cells_were_made": "The learned potential PET-MAD-S 1.6 cooled 6 melts of about 100 atoms (starting temperature 4200 to 4500 K) at 93 to 99 K/ps, with its pressure corrected to DFT's, to 45% of their starting temperature, and then to 300 K in a few ps. VASP, in r²SCAN+rVV10 without spin, then relaxed each glass's atoms and volume at 0 K. Springs kept the hot anions from pairing. So fast a quench leaves more disorder than a real glass has, and the composition may really crystallise or unmix.", "cell": "Number 5 of 6. One cell's values scatter about the glass's.", "atoms_in_the_cell": {"Hf": 1, "O": 70, "Ta": 20, "Y": 12}, "structure": {"method": "A learned potential's quench, last relaxed in r²SCAN+rVV10 by our DFT code.", "cubic_cell_side_angstrom": 11.093, "positions_angstrom": {"Hf": [[6.68, 3.85, 2.57]], "O": [[4.5, 6.89, 10.85], [10.92, 1.45, 2.22], [8.66, 0.02, 1.83], [9.55, 4.38, 9.61], [7.21, 8.51, 0.8], [1.24, 3.7, 2.97], [10.81, 4.27, 0.98], [5.45, 5.22, 3.81], [8.61, 3.8, 7.06], [1.32, 10.54, 8.45], [6.73, 9.91, 6.55], [10.15, 5.2, 3.57], [5.97, 1.47, 6.94], [6.23, 8.8, 8.98], [5.17, 11.02, 10.35], [10.31, 6.14, 6.64], [5.28, 10.4, 2.01], [0.5, 4.31, 5.73], [0.63, 7.42, 4.98], [3.78, 0.07, 7.54], [9.83, 2.86, 4.51], [10.0, 9.77, 6.84], [5.56, 4.29, 0.93], [4.47, 4.8, 9.07], [0.66, 1.39, 6.13], [7.6, 3.91, 4.59], [6.28, 1.79, 1.47], [10.9, 2.76, 8.18], [2.79, 10.49, 0.76], [7.24, 5.77, 10.1], [7.86, 8.47, 3.83], [9.91, 1.75, 10.37], [3.16, 5.66, 2.79], [2.32, 2.44, 8.55], [3.28, 1.55, 2.49], [1.66, 4.95, 7.89], [9.38, 0.35, 4.6], [9.75, 9.8, 9.89], [9.64, 7.15, 9.89], [8.6, 3.45, 1.97], [6.52, 0.51, 4.47], [4.61, 2.26, 9.99], [1.5, 7.96, 2.26], [4.16, 7.46, 7.89], [6.5, 6.13, 7.4], [10.43, 9.1, 3.7], [10.26, 7.09, 1.31], [2.02, 5.0, 10.86], [8.25, 6.11, 5.39], [8.74, 1.11, 7.65], [5.42, 3.99, 6.26], [2.86, 5.88, 5.36], [7.27, 2.69, 9.62], [2.97, 2.95, 6.0], [1.71, 9.74, 5.93], [3.2, 8.44, 4.21], [3.36, 9.28, 9.46], [1.25, 7.67, 10.59], [5.52, 7.09, 5.33], [1.6, 1.65, 0.09], [5.13, 7.69, 2.51], [1.14, 10.72, 3.27], [7.69, 0.17, 10.32], [5.28, 2.74, 3.53], [4.05, 0.24, 4.6], [4.5, 9.18, 6.36], [7.48, 5.88, 2.12], [8.1, 8.03, 7.32], [1.68, 7.62, 7.58], [10.84, 10.1, 0.97]], "Ta": [[1.26, 6.16, 6.37], [10.09, 10.86, 3.06], [1.36, 8.81, 3.82], [5.19, 11.05, 6.11], [1.34, 2.99, 6.97], [5.18, 0.77, 3.1], [1.87, 0.65, 1.67], [4.1, 6.82, 3.94], [6.41, 5.31, 5.56], [7.02, 7.69, 2.41], [10.48, 3.32, 2.69], [0.47, 10.76, 6.85], [9.41, 0.13, 0.05], [5.99, 8.06, 7.3], [6.15, 1.49, 10.71], [10.69, 8.26, 11.01], [5.49, 5.36, 10.51], [3.04, 9.13, 7.64], [9.59, 4.68, 5.25], [8.99, 2.74, 8.68]], "Y": [[9.0, 5.45, 0.45], [5.04, 9.08, 0.14], [2.72, 6.42, 9.38], [9.34, 8.1, 5.43], [3.04, 0.49, 9.75], [3.3, 3.65, 3.9], [8.15, 10.04, 8.31], [8.62, 6.08, 8.25], [7.96, 1.78, 5.61], [0.73, 3.42, 10.17], [4.45, 2.92, 7.83], [1.29, 5.81, 1.61]]}}, "density": {"method": "The volume that VASP's r²SCAN+rVV10 gave after the learned potential's quench.", "known_error": "It was 4% from the measured density (root mean square) in 45 oxide glasses and dense films.", "g_per_cm3": 7.28}, "thermal_conductivity": {"method": "Calculated by the harmonic theory of Allen and Feldman, in r²SCAN+rVV10 without spin, by our plane-wave PAW DFT code. That relaxed the cell's atoms again at its volume, to 0.003 eV/Å, and found its force constants by perturbation theory, at 500 eV and Γ. They were interpolated to 4×4×4 wavevectors, with the long-ranged forces of the Born charges. A mode's diffusivity sums its couplings to the others by the heat flux, and we gave that sum's delta function a Gaussian's standard deviation of 1 meV, which is four spacings of the lower half of the modes. The modes have Bose–Einstein statistics, and the structure is frozen at every temperature. Anharmonicity, the long free paths of sound waves, any electrons' heat and a film's interfaces are left out.", "known_error": "It usually reads low, and it failed its check on films. For about 55 bulk oxide glasses at room temperature, it gave a median 0.8 of the measured value, and 0.65 to 1.1 for eight in ten. About a quarter of those were measured as diffusivities, which we multiplied by our own heat capacities. For 19 oxide and nitride films the median was 0.8 too, but that range was 0.5 to 1.6, and it predicted the changes between one laboratory's films no better than assuming none. In–Zn and In–Ga–Zn oxides read 0.45 to 0.75, and no oxide of Hf or Zr could be checked. Other temperatures are nearly unchecked, and the cold values can be much lower still, as Si₃N₄'s was at 100 K.", "cautions": ["Some of these results are doubtful; see the notes after them."], "at_300_k_w_per_m_k": 0.757, "along_x_y_and_z_at_300_k_w_per_m_k": [0.794, 0.763, 0.714], "by_temperature_w_per_m_k": {"100 K": 0.398, "150 K": 0.535, "200 K": 0.634, "250 K": 0.705, "300 K": 0.757, "400 K": 0.823, "500 K": 0.861, "600 K": 0.884}, "notes_on_the_results": {"cautions": ["In this cell, some interpolated modes away from Γ are imaginary, and are left out."]}}, "dielectric_response": {"method": "Perturbation theory in r²SCAN+rVV10 by our DFT code, on a shifted 2×2×2 mesh, with the ions' part from the harmonic modes at Γ. One soft mode can dominate that part in a cell.", "known_error": "These weren't themselves checked against measurements. In 356 oxide cells both constants were a median 2% above those of a method in VASP, whose static constant erred by about 25% against measured oxides. That one was 1.6 to 1.8 times too high for five of nine films with much La or Zr, and only 0.4 to 0.6 of the four highest measured constants, those of Nb₂O₅, SrTa₂O₆, LaLuO₃ and a bismuth borate.", "electronic_dielectric_constant": 4.16, "static_dielectric_constant": 18.7, "mean_born_charges_e": {"Hf": 5.41, "O": -2.34, "Ta": 5.47, "Y": 4.1}}, "run_times": ["r²SCAN+rVV10 relaxation, perturbation theory with a field and Allen–Feldman sums in our DFT code (103 atoms): 650 s on 16 vCPUs (AMD EPYC)."]}